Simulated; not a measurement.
{"material": "amorphous Si₈₃Zn₁₇ oxide", "family": "silicate glasses and oxynitrides", "design": {"base": "Si", "second": "Zn", "second_percent": 17, "third": null, "third_percent": 0, "fourth": null, "fourth_percent": 0, "nitrogen": 0}, "nominal_atomic_percent": {"O": 64.66, "Si": 29.33, "Zn": 6.01}, "method": "One cell of this glass, which learned potentials quenched from the melt and DFT then relaxed. One cell's values scatter about the glass's. Springs kept the hot anions from pairing. So fast a quench leaves more disorder than a real glass has, and the composition may really crystallise or unmix. VASP then calculated the cells in r²SCAN+rVV10 at one k-point, without spin. A learned potential proposes how the ions follow a strain or a field, and directions in which it slides are pinned. That can leave one cell's modulus a fifth too high. The moduli are Voigt's averages, an upper bound. Neighbours are counted within 1.32 times the cation's usual distance to its three nearest anions, and their means are over the cations. The mean bond length averages each kind of bond's median. The formation energy is from the elements' crystals and molecules, with no correction. The electrons' responses are plain r²SCAN's. The spectrum is of independent electrons on a finer mesh, with the empty bands raised by HSE06's shift. Tauc's line is fitted where α is 30,000 to 200,000 per cm, and no gap is given where it ends well below the cells' lowest transitions. The index is at 633 nm, from ε∞ in a finite field, with that spectrum's dispersion.", "check_against_measurements": {"summary": "Against measurements on dense films and bulk glasses of oxides and oxynitrides, this method's mean error, and its root-mean-square error in a change, were: density 1% low and 5% (45 cases); Young's modulus 18% low and 21% (29 cases); index 1% high and 3% (34 cases); dielectric constant κ 3% low and 37% (76 cases); Tauc gap 13% low and 23% (31 cases, and 1 with no value). Over amorphous materials of all sorts, they were 1% high and 2% for 50 bond lengths, and 1% high and 13% for 53 coordination numbers. No formation energy or thermal conductivity was compared.", "properties": {"density": {"bar": "met", "least_change_taken_as_resolved": "12%"}, "Young's modulus": {"bar": "missed, with an error in a change of 21% (23% among films), against a bar of 11% and 64% for predicting no change", "least_change_taken_as_resolved": "26%"}, "refractive index": {"bar": "missed, with an error in a change of 4.1% among films, against a bar of 3.5% and 19% for predicting no change", "least_change_taken_as_resolved": "7%"}, "dielectric constant κ": {"bar": "missed, with an error in a change of 37% (45% among films), against a bar of 15% and 90% for predicting no change", "least_change_taken_as_resolved": "57%"}, "Tauc gap": {"bar": "missed, with an error in a change of 23%, against a bar of 9% and 39% for predicting no change", "least_change_taken_as_resolved": "26%"}, "mean bond length": {"bar": "missed, with an error in a change of 2.7% among films, against a bar of 2% and 22% for predicting no change", "least_change_taken_as_resolved": "4%"}, "mean coordination number": {"bar": "missed, with an error in a change of 13% (15% among films), against a bar of 10% and 69% for predicting no change", "least_change_taken_as_resolved": "17%"}}}, "atoms_in_the_cell": {"O": 64, "Si": 29, "Zn": 6}, "density_g_per_cm3": 2.362, "youngs_modulus_gpa": 50.996, "mean_coordination": 3.886, "mean_bond_length_angstrom": 1.679, "formation_energy_ev_per_atom": -2.765, "static_dielectric_constant": 4.265, "refractive_index": 1.469, "tauc_gap_ev": 5.402, "bulk_modulus_gpa": 30.072, "shear_modulus_gpa": 20.945, "electronic_dielectric_constant": 2.134, "hse06_gap_between_levels_at_gamma_ev": 5.289, "failures": [], "structure_from_the_learned_potential": {"cubic_cell_side_angstrom": 11.681, "positions_angstrom": {"O": [[4.83, 7.438, 1.576], [0.668, 4.01, 11.411], [3.687, 9.071, 5.758], [9.724, 4.534, 11.681], [1.361, 3.017, 6.421], [1.674, 2.527, 9.015], [3.765, 11.087, 10.581], [9.946, 3.647, 4.549], [5.673, 1.159, 7.104], [0.513, 5.112, 4.608], [6.172, 1.826, 11.075], [3.413, 9.203, 8.555], [8.383, 1.605, 1.381], [2.763, 6.373, 3.639], [1.874, 0.032, 0.687], [9.041, 10.978, 2.378], [1.204, 7.37, 5.764], [7.339, 7.776, 2.155], [8.262, 2.66, 6.234], [4.458, 10.773, 3.73], [3.074, 4.349, 10.459], [9.763, 8.74, 3.491], [2.706, 8.732, 0.962], [2.544, 3.336, 3.92], [4.25, 2.749, 8.706], [4.732, 8.746, 10.783], [2.759, 5.15, 5.845], [9.792, 7.02, 1.516], [2.465, 5.426, 1.149], [0.376, 7.385, 2.925], [3.286, 1.916, 11.086], [8.676, 9.172, 0.432], [8.83, 1.981, 10.551], [6.547, 0.236, 2.655], [9.901, 6.263, 4.019], [1.306, 6.331, 10.552], [10.392, 5.465, 6.452], [7.96, 6.602, 11.501], [10.694, 8.657, 6.817], [5.202, 3.747, 2.245], [5.938, 5.901, 3.364], [6.06, 3.813, 7.039], [5.609, 8.448, 4.038], [10.819, 2.147, 0.535], [1.416, 9.699, 6.914], [8.525, 4.595, 8.018], [9.794, 11.475, 11.641], [10.958, 3.414, 8.021], [0.856, 7.614, 8.368], [3.933, 2.752, 6.043], [7.318, 4.162, 10.711], [5.159, 9.95, 1.353], [7.312, 3.696, 3.973], [8.567, 1.378, 3.981], [10.7, 5.836, 9.043], [4.328, 0.668, 1.37], [5.558, 10.589, 8.695], [1.322, 4.994, 8.246], [11.242, 4.202, 2.119], [3.617, 11.291, 7.067], [7.264, 2.405, 8.709], [5.864, 10.424, 5.981], [11.149, 9.605, 1.261], [7.603, 4.707, 1.586]], "Si": [[1.814, 6.139, 4.935], [9.728, 10.265, 1.047], [4.916, 9.665, 4.862], [6.573, 4.505, 2.793], [8.527, 2.848, 4.656], [10.569, 5.112, 4.885], [0.563, 8.309, 6.946], [7.567, 3.398, 7.49], [5.127, 11.234, 2.315], [3.067, 2.87, 9.791], [10.115, 4.823, 7.915], [9.478, 1.346, 0.175], [4.315, 8.72, 0.691], [3.247, 0.429, 0.053], [8.43, 7.674, 0.955], [4.398, 9.901, 9.662], [2.64, 3.554, 5.553], [5.254, 11.305, 7.238], [5.926, 7.437, 2.801], [4.969, 2.623, 7.264], [0.617, 6.206, 9.085], [3.001, 9.787, 7.076], [0.9, 3.449, 7.925], [8.142, 0.596, 2.623], [10.479, 7.394, 2.933], [11.009, 3.755, 0.608], [8.187, 5.013, 0.086], [1.91, 5.044, 11.363], [7.346, 2.571, 10.306]], "Zn": [[5.357, 2.426, 0.895], [1.96, 7.198, 1.981], [0.955, 3.713, 3.086], [10.019, 8.842, 5.21], [3.603, 4.833, 2.73], [1.192, 10.023, 0.924]]}}, "structure_relaxed_by_dft": {"cubic_cell_side_angstrom": 11.618, "positions_angstrom": {"O": [[4.808, 7.374, 1.562], [0.677, 4.03, 11.3], [3.651, 9.012, 5.731], [9.653, 4.477, 11.558], [1.333, 3.021, 6.394], [1.687, 2.525, 8.98], [3.754, 11.032, 10.518], [9.909, 3.616, 4.51], [5.677, 1.155, 7.016], [0.51, 5.101, 4.591], [6.151, 1.684, 11.048], [3.378, 9.168, 8.508], [8.403, 1.617, 1.391], [2.769, 6.376, 3.632], [1.783, 0.041, 0.579], [8.945, 10.888, 2.346], [1.179, 7.359, 5.747], [7.314, 7.699, 2.14], [8.267, 2.66, 6.24], [4.418, 10.705, 3.713], [3.1, 4.362, 10.391], [9.665, 8.689, 3.44], [2.706, 8.707, 0.956], [2.524, 3.336, 3.888], [4.269, 2.722, 8.665], [4.736, 8.688, 10.714], [2.751, 5.14, 5.824], [9.749, 6.951, 1.475], [2.472, 5.406, 1.152], [0.374, 7.345, 2.928], [3.306, 1.939, 11.052], [8.616, 9.096, 0.387], [8.796, 1.94, 10.478], [6.491, 0.289, 2.625], [9.826, 6.231, 4.001], [1.337, 6.36, 10.508], [10.314, 5.428, 6.439], [7.88, 6.529, 11.413], [10.589, 8.63, 6.774], [5.17, 3.694, 2.222], [5.897, 5.835, 3.362], [6.044, 3.81, 6.994], [5.585, 8.383, 4.017], [10.82, 2.137, 0.5], [1.379, 9.706, 6.859], [8.465, 4.582, 8.053], [9.769, 11.395, 11.575], [10.888, 3.405, 8.037], [0.843, 7.634, 8.335], [3.907, 2.738, 6.006], [7.206, 4.064, 10.701], [5.174, 9.89, 1.344], [7.262, 3.633, 3.978], [8.536, 1.334, 3.99], [10.64, 5.852, 9.031], [4.233, 0.639, 1.384], [5.55, 10.532, 8.643], [1.312, 4.999, 8.215], [11.172, 4.232, 2.07], [3.612, 11.25, 7.013], [7.205, 2.361, 8.668], [5.853, 10.342, 5.938], [11.079, 9.513, 1.269], [7.591, 4.665, 1.606]], "Si": [[1.808, 6.138, 4.92], [9.661, 10.179, 1.033], [4.885, 9.594, 4.837], [6.536, 4.44, 2.788], [8.497, 2.811, 4.654], [10.504, 5.088, 4.874], [0.529, 8.315, 6.908], [7.535, 3.384, 7.483], [5.088, 11.176, 2.305], [3.084, 2.877, 9.74], [10.053, 4.818, 7.922], [9.473, 1.334, 0.166], [4.316, 8.668, 0.682], [3.199, 0.43, 0.037], [8.379, 7.598, 0.918], [4.39, 9.846, 9.602], [2.617, 3.545, 5.523], [5.253, 11.242, 7.184], [5.902, 7.367, 2.791], [4.962, 2.608, 7.208], [0.622, 6.226, 9.052], [2.966, 9.756, 7.033], [0.891, 3.446, 7.905], [8.096, 0.597, 2.611], [10.412, 7.346, 2.902], [10.962, 3.752, 0.565], [8.115, 4.944, 0.082], [1.931, 5.052, 11.292], [7.288, 2.481, 10.269]], "Zn": [[5.276, 2.385, 0.865], [1.96, 7.181, 1.978], [0.925, 3.731, 3.073], [9.917, 8.798, 5.164], [3.595, 4.813, 2.725], [1.17, 9.956, 0.884]]}}, "run_times": ["melt and quench on the learned potential PET-MAD-S 1.6, 6 runs (99 atoms): 3,262 to 10,519 s each on 4 vCPUs (AMD EPYC, Intel Xeon).", "r²SCAN+rVV10 relaxation in VASP, 6 runs (99 atoms): 401 to 2,779 s each on 16 vCPUs (AMD EPYC, Intel Xeon).", "r²SCAN response to a field in VASP, 4 runs (99 atoms): 768 to 1,170 s each on 16 vCPUs (Intel Xeon).", "r²SCAN response to a field in VASP (again, by damped steps, as the Born charges had missed their sum rule), 2 runs (99 atoms): 854 to 1,179 s each on 16 vCPUs (AMD EPYC).", "r²SCAN+rVV10 force constants in VASP, 4 runs (99 atoms): 790 to 1,232 s each on 16 vCPUs (AMD EPYC, Intel Xeon).", "r²SCAN+rVV10 elastic constants in VASP, 6 runs (99 atoms): 1,498 to 4,752 s each on 16 vCPUs (AMD EPYC, Intel Xeon).", "HSE06 levels in VASP, 4 runs (99 atoms): 138 to 166 s each on 16 vCPUs (AMD EPYC, Intel Xeon).", "r²SCAN optical spectrum in VASP, 4 runs (99 atoms): 443 to 949 s each on 16 vCPUs (AMD EPYC, Intel Xeon)."]}